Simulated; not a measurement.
{"formula": "YFeB4", "space_group": "Pbam", "property": "electric field gradients and quadrupole couplings", "method": {"name": "r²SCAN", "program": "dft", "known_error": "In our tests on 74 crystals, none a known magnet or with a U, 83 quadrupole couplings lay typically 10% from the measured ones, but small ones can be far off, and in four salts with nearly degenerate d orbitals Fe's Mössbauer splittings were mostly 1.6 to 3 times too large."}, "notes": ["The gradients are for atoms at rest. Vzz is the tensor's principal value of largest size. A coupling is the size of eQVzz/h, for the isotope's tabulated quadrupole moment Q (Stone, IAEA, INDC(NDS)-0833, 2021). A site's number counts its element's sites in the structure's order.", "The gradients are those of the magnetic state, whose order, uneven filling of the orbitals or slight distortion can give a site a gradient or an asymmetry that the structure's symmetry forbids. Where it makes a site's atoms differ, the largest is given. An NQR line leaves out the hyperfine field of that order, which would split it.", "The remaining notes are on the crystal's structure and ground state.", "r²SCAN can give a metal moments that are too large, or that the real one lacks, and can choose the wrong order."], "caution": "Some of these results are doubtful; see the notes after them.", "values": {"sites": {"Y": {"Vzz_1e21_V_per_m2": -2.08, "asymmetry": 0.14}, "Fe": {"Vzz_1e21_V_per_m2": -1.13, "asymmetry": 0.61}, "B1": {"Vzz_1e21_V_per_m2": 0.83, "asymmetry": 0.39, "Vzz_axis": "along c", "isotope": "11B", "quadrupole_coupling_size_MHz": 0.815, "highest_NQR_line_MHz": 0.418}, "B2": {"Vzz_1e21_V_per_m2": 0.95, "asymmetry": 0.17, "Vzz_axis": "along c", "isotope": "11B", "quadrupole_coupling_size_MHz": 0.929, "highest_NQR_line_MHz": 0.466}, "B3": {"Vzz_1e21_V_per_m2": 0.89, "asymmetry": 0.35, "Vzz_axis": "along c", "isotope": "11B", "quadrupole_coupling_size_MHz": 0.874, "highest_NQR_line_MHz": 0.446}, "B4": {"Vzz_1e21_V_per_m2": 0.61, "asymmetry": 0.21, "Vzz_axis": "along c", "isotope": "11B", "quadrupole_coupling_size_MHz": 0.601, "highest_NQR_line_MHz": 0.303}}}, "structure": {"cell": {"a": 5.894, "b": 11.407, "c": 3.418}, "sites": [["Y", "4g", 0.1266, 0.15, 0], ["Fe", "4g", 0.1275, 0.4155, 0], ["B", "4h", 0.0228, 0.6907, 0.5], ["B", "4h", 0.1125, 0.5465, 0.5], ["B", "4h", 0.1395, 0.9675, 0.5], ["B", "4h", 0.2189, 0.8166, 0.5]], "relaxed_in": "r²SCAN", "starting_structure": "a calculated one from the Materials Project"}, "ground_state": {"method": "r²SCAN", "program": "dft", "energy_above_hull_meV_per_atom": 0, "magnetic_order": "antiferromagnetic", "kind_of_order_is_decided_in_this_method": false}, "notes_on_the_results": {"notes": ["By Löwdin's projections, B1's p orbital along the axis of Vzz holds 0.86 electrons, and the two across it 0.88 each on average; B2's p orbital along the axis of Vzz holds 0.89 electrons, and the two across it 0.88 each on average; B3's p orbital along the axis of Vzz holds 0.86 electrons, and the two across it 0.88 each on average. These counts move charge from anions to cations, so they compare only between sites with like neighbours, and to about 0.03 electron. In our tests an imbalance of under 0.2 electron followed the gradient poorly.", "At Y and Fe, a coarser mesh of k-points may change the gradient by up to a quarter, or by 0.04 × 10²¹ V/m² where it is small.", "The remaining notes are on the crystal's structure and ground state.", "The magnetic order is undecided, since the lowest states are too close to rank with confidence."]}, "run_times": {"this_property": ["r²SCAN single point with electric field gradients, 2 runs (24 atoms, spin-polarised): 57 s (360 k-points) and 1.9 min (832 k-points) on 16 vCPUs (AMD EPYC).", "r²SCAN single point (24 atoms, 360 k-points, spin-polarised): 64 s on 16 vCPUs (AMD EPYC).", "Together these used 62 vCPU-minutes."]}}